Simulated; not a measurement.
{"formula": "ZrTi2NiIr2Al3", "space_group": "Amm2", "property": "orbital make-up of the electronic states", "method": {"name": "r²SCAN, with Löwdin's projections of the states", "program": "our DFT code", "known_error": "In our tests on 61 crystals, our DFT code and VASP agreed within 0.05 eV on a centre and 1 point on a share nine times in ten, but another choice of orbitals often changes a share by 10 to 60% of itself, and typically moves a centre by 0.1 eV, or by 0.3 for an early metal's d and 0.7 for a metal's p."}, "notes": ["Our DFT code projects the states on free atoms' orbitals, made orthogonal by Löwdin's method, and our own script averages over energy, so counts and shares are approximate.", "A shell's centre is the mean energy of the middle 80% of its filled states, over all its element's atoms, and its marks are the means around their 10% and 90% points. Its count includes its share of the bonds, so a formally empty shell has one too.", "Energies are from the Fermi level, and states are counted down to −12 eV, or −17 for Zr 4d, Ti 3d and Al 3p. A shell may have gaps between its marks, so its centre is a mean and needn't be a level. Weight in a distant band can pull a mark far out, and the centre too.", "Densities of states are of both spins, and are converged to about 5%, except beside narrow peaks and in dips. Those at the Fermi level are averaged over about 0.1 eV, so beside a steep edge they take in its tail.", "The rest of the states lies in shells that aren't named, such as most elements' outer s, or in no orbital, as between the atoms. Most metals' empty p shells aren't projected on, so their neighbours' counts and shares take in part of that weight.", "These states are calculated without spin–orbit coupling, which would split Ir 5d."], "structure": {"cell": {"a": 3.108, "b": 12.526, "c": 7.128}, "sites": [["Zr", "2a", 0, 0, 0], ["Ti", "4d", 0, 0.1962, 0.4072], ["Ni", "2a", 0, 0, 0.6081], ["Ir", "4e", 0.5, 0.1713, 0.1084], ["Al", "2b", 0.5, 0, 0.3526], ["Al", "4e", 0.5, 0.1331, 0.7301]], "relaxed_in": "r²SCAN", "starting_structure": "a calculated one from the Open Quantum Materials Database"}, "values": {"filled_shells": {"Zr 4d": {"electrons_per_atom": 3.1, "centre_eV": -2.83, "lower_mark_eV": -5.6, "upper_mark_eV": -0.6}, "Ti 3d": {"electrons_per_atom": 2.8, "centre_eV": -2.26, "lower_mark_eV": -5.0, "upper_mark_eV": -0.4}, "Ni 3d": {"electrons_per_atom": 8.9, "centre_eV": -2.35, "lower_mark_eV": -3.5, "upper_mark_eV": -1.1}, "Ir 5d": {"electrons_per_atom": 8.0, "centre_eV": -3.4, "lower_mark_eV": -4.9, "upper_mark_eV": -1.9}, "Al 3p": {"electrons_per_atom": 2.4, "centre_eV": -3.27, "lower_mark_eV": -6.6, "upper_mark_eV": -0.6}}, "states_at_the_fermi_level_per_eV_per_atom": 0.18, "mean_states_per_eV_per_atom_in_ranges_from_the_fermi_level": {"−1.5 to 0 eV": 0.63, "−0.3 to 0 eV": 0.51, "0 to 0.3 eV": 0.19, "0 to 1.5 eV": 0.71}, "shares_at_the_fermi_level_percent": {"Ti 3d": 29, "Al 3p": 26, "Ni 3d": 14, "Zr 4d": 14, "Ir 5d": 10, "the rest": 7}, "states_at_the_fermi_level_per_eV_per_atom_of_its_element": {"Zr 4d": 0.22, "Ti 3d": 0.24, "Ni 3d": 0.23, "Ir 5d": 0.086, "Al 3p": 0.14}}, "ground_state": {"method": "r²SCAN", "program": "our DFT code", "energy_above_hull_meV_per_atom": 52, "magnetic_order": "none"}, "notes_on_the_results": {"notes": ["Within 1.5 eV of the Fermi level the density of states, per eV and atom and averaged over about 0.1 eV, is highest (1.39) at +1.40 eV. Within 1.5 eV of the Fermi level it is lowest (0.17) at +0.05 eV."]}, "run_times": {"this_property": ["Our DFT code, r²SCAN single point with density of states (9 atoms, 396 k-points, 2,541-point k-mesh for the density of states): 37 s on 16 vCPUs (AMD EPYC)."]}}